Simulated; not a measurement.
{"formula": "TaNb3Mo4", "space_group": "Pmmm", "property": "Bader charges", "method": {"name": "r²SCAN, with Bader's analysis of the density", "program": "our DFT code", "known_error": "In our tests on over 100 crystals, our DFT code's and VASP's mean charges of an element differed by 0.01 e in the median, and by about 0.3 e at most, in perchlorates, where our DFT code's match a calculation with all the electrons."}, "notes": ["A Bader charge is not an oxidation state: in a salt it's usually smaller, and in an alloy it also counts how the atoms share the space.", "Our own script averages the atoms' charges, and gives any maximum of the density on a bond between two like atoms of a non-metal or metalloid to those atoms.", "Electrons between the atoms, as in an electride, count as an atom's unless the density has a maximum there.", "The values leave out spin–orbit coupling."], "structure": {"cell": {"a": 3.217, "b": 4.549, "c": 9.1}, "sites": [["Ta", "1a", 0, 0, 0], ["Nb", "1c", 0, 0, 0.5], ["Nb", "2r", 0, 0.5, 0.2491], ["Mo", "1f", 0.5, 0.5, 0], ["Mo", "1h", 0.5, 0.5, 0.5], ["Mo", "2s", 0.5, 0, 0.2503]], "relaxed_in": "r²SCAN", "starting_structure": "a calculated one from the Alexandria database"}, "values": {"mean_charges_e": {"Ta": 0.52, "Nb": 0.58, "Mo": -0.57}, "mean_basin_volumes_Å3": {"Ta": 15.7, "Nb": 15.0, "Mo": 18.1}}, "ground_state": {"method": "r²SCAN", "program": "our DFT code", "energy_above_hull_meV_per_atom": 2, "magnetic_order": "none"}, "run_times": {"this_property": ["Our DFT code, r²SCAN single point with Bader charges (8 atoms, 640 k-points): 40 s on 4 vCPUs (AMD EPYC)."]}}